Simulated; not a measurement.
{"formula": "BeZnGe2As4", "space_group": "I-4", "property": "core-level shift in X-ray photoemission", "of": {"line": "Zn 2p", "reference": "zinc, in space group 194"}, "method": {"name": "r²SCAN without spin–orbit coupling, with a core electron taken out of one atom in a supercell of 64 atoms, and the valence electrons relaxed (ΔSCF). Our own script subtracts the reference crystal's result", "program": "VASP 6.6.1, with our DFT code and pydefect 0.10.1 for a charged supercell's images", "known_error": "In our tests on 31 lines of mostly covalent crystals with a gap and no oxygen or halogen, it missed the measured shifts by 0.3 eV on average, usually too high, and by about 0.9 in diamond, AlN and ZnS, while in ionic oxides most shifts were about 1 eV too high."}, "notes": ["The hole leaves the supercell charged. The screening part includes a correction of +0.15 eV for its periodic images, with the electrons' permittivity of 12.1 to 12.3 that our DFT code gives in r²SCAN.", "Counted from the valence band's top, as the known error's measurements of such crystals are too, a shift tells as much of that top as of the atom's charge. Counted from the Fermi level, as most spectra are, the line would lie higher by up to that top's real distance from the conduction band. The top is r²SCAN's, whose error differs between kinds of state, so a small shift between two crystals with unlike tops may be the functional's.", "A positive shift is a higher binding energy than the reference's. The initial-state part is from the level's depth in the ground state, and the screening part is positive where the hole is screened less well than in the reference. Satellites, vibrations and surfaces are left out.", "The level's depth is from the crystal's own cell, and the screening part from two runs of the supercell with the same settings, with the hole and without. There the hole's atom is a species of its own, and the others may have softer PAW files.", "The reference was calculated at its measured structure."], "structure": {"cell": {"a": 5.53, "c": 11.049}, "sites": [["Be", "2a", 0, 0, 0], ["Zn", "2c", 0, 0.5, 0.25], ["Ge", "2b", 0, 0, 0.5], ["Ge", "2d", 0, 0.5, 0.75], ["As", "8g", 0.2363, 0.2369, 0.12]], "relaxed_in": "r²SCAN", "starting_structure": "a calculated one from the Open Quantum Materials Database"}, "values": {"binding_energy_from_the_valence_band_top_eV": 1021.47, "binding_energy_shift_eV": -0.33, "initial_state_part_eV": -0.86, "screening_part_eV": 0.53, "counted_from": "the valence band's top", "reference_counted_from": "the Fermi level"}, "ground_state": {"method": "r²SCAN", "program": "our DFT code", "energy_above_hull_meV_per_atom": 9, "magnetic_order": "none"}, "notes_on_the_results": {"notes": ["The remaining notes are on the crystal's structure and ground state.", "At its size, the gap in r²SCAN is typically 20 to 40% too narrow, by our tests, and can be under half the real one."]}, "run_times": {"this_property": ["Our DFT code, r²SCAN DFPT permittivity and Born charges with their ground state (8 atoms, 200 k-points, 10×10×10 k-mesh for the density and further k-points of its own for the field's response): 89 s on 16 vCPUs (AMD EPYC).", "pydefect, image-charge correction: 1 s on 4 vCPUs (Intel Xeon).", "Its runs, timed or not, include those on its reference."]}}